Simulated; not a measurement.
{"formula": "Y2Mn2Cu15", "space_group": "R-3m", "property": "Bader charges", "method": {"name": "r²SCAN, with Bader's analysis of the density", "program": "our DFT code", "known_error": "In our tests on over 100 crystals, our DFT code's and VASP's mean charges of an element differed by 0.01 e in the median, and by about 0.3 e at most, in perchlorates, where our DFT code's match a calculation with all the electrons."}, "notes": ["Sites are numbered by element in the order of the structure's list, and are given only where an element's atoms differ by 0.05 e or more.", "A Bader charge is not an oxidation state: in a salt it's usually smaller, and in an alloy it also counts how the atoms share the space.", "Our own script averages the atoms' charges, and gives any maximum of the density on a bond between two like atoms of a non-metal or metalloid to those atoms.", "Electrons between the atoms, as in an electride, count as an atom's unless the density has a maximum there.", "The remaining notes are on the crystal's structure and ground state.", "r²SCAN can give a metal moments that are too large, or that the real one lacks, and can choose the wrong order."], "structure": {"cell": {"a": 8.482, "c": 12.52}, "sites": [["Y", "6c", 0, 0, 0.3465], ["Mn", "6c", 0, 0, 0.0972], ["Cu", "9d", 0.5, 0, 0.5], ["Cu", "18f", 0.2969, 0, 0], ["Cu", "18h", 0.1663, 0.8337, 0.4875]], "relaxed_in": "r²SCAN", "starting_structure": "a calculated one from the Alexandria database"}, "values": {"mean_charges_e": {"Y": 1.75, "Mn": 0.51, "Cu": -0.3}, "charges_of_unlike_sites_e": {"Cu1": -0.31, "Cu2": -0.26, "Cu3": -0.34}, "mean_basin_volumes_Å3": {"Y": 15.1, "Mn": 12.5, "Cu": 13.7}}, "ground_state": {"method": "r²SCAN", "program": "our DFT code", "energy_above_hull_meV_per_atom": 16, "magnetic_order": "antiferromagnetic"}, "run_times": {"this_property": ["Our DFT code, r²SCAN single point with Bader charges (19 atoms, 400 k-points, spin-polarised): 2.7 min on 16 vCPUs (Intel Xeon)."]}}